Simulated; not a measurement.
{"formula": "CuGaTe2", "space_group": "I-42d", "property": "point defect", "of": {"defect": "interstitial Te"}, "method": {"name": "DD-RSH-CAM supercell at one k-point, with the atoms held where r²SCAN+rVV10 left them after a search in PBEsol, and corrected for its size", "program": "VASP 6.6.1, with our DFT code for the band gap and the permittivities, and pydefect 0.10.1 for the correction", "known_error": "This sort of defect wasn't checked systematically, but donors' levels deeper than 0.1 eV were 0.4 eV from measured ones on average, and anion vacancies' 0.2 eV."}, "notes": ["Charges from +2 to −2 were calculated, in a supercell of 48 atoms whose images lie 11.2 Å apart. There, at one mean-value k-point, away from Γ, VASP relaxed 19 defect structures with PBEsol, and then, with r²SCAN+rVV10, the best at each charge that the defect held. A relaxation stops, often at its first step in the second functional, once it is predicted to gain under 4 meV more in the first or 8 meV in the second, and that gain is counted. One that runs out of steps may have up to 50 meV left. The size correction (after Kumagai and Oba) uses a static permittivity of 13.0 to 13.7 by axis.", "Each charge's spin was chosen in PBEsol, at a k-point that splits degenerate levels, so a higher one may be the true one. Only its likeliest places were calculated, so a lower one may have been missed. Only the nearest neighbours are listed, so longer bonds may be left out.", "The remaining notes are on the crystal's structure and ground state.", "r²SCAN+rVV10 puts Cu's and Ag's filled d levels too high, so such a compound's gap is typically 0.6 to 1.1 eV too narrow, and can close.", "With spin–orbit coupling a gap in r²SCAN+rVV10 is usually too narrow, so it needn't be nearer the real one than the gap without."], "caution": "Some of these results are doubtful; see the notes after them.", "structure": {"cell": {"a": 5.998, "c": 11.964}, "sites": [["Cu", "4a", 0, 0, 0], ["Ga", "4b", 0, 0, 0.5], ["Te", "8d", 0.2383, 0.25, 0.125]], "relaxed_in": "r²SCAN+rVV10", "starting_structure": "a calculated one from the Materials Project"}, "values": {"host_band_gap_eV": 1.74, "stable_charges": [1, 0, -1, -2], "transition_levels": [{"charges": "+1/0", "above_valence_band_eV": 0.19, "below_conduction_band_eV": 1.55}, {"charges": "0/-1", "above_valence_band_eV": 1.4, "below_conduction_band_eV": 0.34}, {"charges": "-1/-2", "above_valence_band_eV": 1.57, "below_conduction_band_eV": 0.17}]}, "ground_state": {"method": "r²SCAN+rVV10", "program": "our DFT code", "energy_above_hull_meV_per_atom": 0, "magnetic_order": "none"}, "notes_on_the_results": {"notes": ["VASP then ran DD-RSH-CAM on five of the defect's structures and on the perfect cell, with the atoms held. Those are the states that were stable in r²SCAN or might become so, and the hybrid hasn't tested any other charge. The valence-band top is the perfect cell's highest level, moved by r²SCAN's step from its k-point to the true top, and the gap of 1.7 eV is DD-RSH-CAM's by our DFT code. These values leave out spin–orbit coupling, which narrows the ground state's gap by 0.19 eV. DD-RSH-CAM's share of exact exchange falls from 100% at short range to 9% at long range, which is the inverse of the crystal's electronic permittivity, and is half way between at 0.4 Å. In our tests DD-RSH-CAM gives Cu₂O its measured gap, but makes those of CuCl, CuBr and CuI 0.5 to 0.8 eV too wide.", "As the Fermi level rises through the gap, the defect's charge goes from +1 to 0, then −1, then −2. (+1/0) lies 0.19 eV above the valence-band top and 1.55 eV below the conduction-band bottom. (0/−1) lies 1.40 eV above the valence-band top and 0.34 eV below the conduction-band bottom. (−1/−2) lies 1.57 eV above the valence-band top and 0.17 eV below the conduction-band bottom.", "Counting from the valence-band top, the study from r²SCAN+rVV10's energies, in HSE06's gap of 1.4 eV, has (+1/0) at 0.25 eV; (0/−1) at 0.97 eV. That puts (+1/0) 1.14 eV and (0/−1) 0.42 eV below HSE06's conduction-band bottom. Not all of that study's levels are settled.", "At a charge of −2, it has 1 Cu at 2.52 Å, 2 Ga at 2.59 to 2.63 Å and 1 Te at 2.95 Å, and 2 Te atoms have moved 0.8 to 1.1 Å away from it. At a charge of −1, with one unpaired electron and 51% of the atoms' spin on one Ga, one Te and one Cu, it has 1 Ga at 2.57 Å and 2 Te at 2.83 to 2.93 Å, and one Ga atom has moved 1.4 Å away from it. At a charge of 0, it has 1 Ga at 2.48 Å, 1 Te at 2.73 Å and 1 Cu at 2.90 Å, and one Te atom has moved 1.0 Å away from it. At a charge of +1, with one unpaired electron and 73% of the atoms' spin on three Te and one Cu, it has 1 Ga at 2.52 Å, 1 Cu at 2.70 Å and 1 Te at 2.72 Å, and one Te atom has moved 1.1 Å away from it.", "That near the conduction-band bottom, and at so high a charge, (−1/−2) may not lie in the gap at all, given the error of the correction for the cell's size.", "The charge −1 is stable by only 0.09 eV, which is within this method's error, so it may not be stable at all.", "The remaining notes are on the crystal's structure and ground state.", "Learned potentials relaxed some other structures of this formula and put them higher, and DFT didn't calculate them, so one may still be lower."]}, "run_times": {"this_property": ["Our DFT code, r²SCAN DFPT permittivity and Born charges with their ground state (8 atoms, 200 k-points, further k-points of its own for the field's response): 4.6 min on 4 vCPUs (Intel Xeon Platinum 8259CL).", "Our DFT code, RPA@r²SCAN dielectric matrix at one q-point with its ground state (8 atoms, 4 k-points, 898 empty bands, 150 eV screening cutoff): 13 s on 16 vCPUs (AMD EPYC).", "Our DFT code, DD-RSH-CAM single point (8 atoms, 75 k-points): 51 s on 16 vCPUs (Intel Xeon).", "Our DFT code, DD-RSH-CAM's screened stand-in single point with band energies (8 atoms, 75 k-points, bands at 2 k-points): 47 s on 16 vCPUs (AMD EPYC).", "Our DFT code, r²SCAN single point, 2 runs (8 atoms): 7 s (75 k-points) and 12 s (200 k-points) on 4 vCPUs (AMD EPYC).", "Our DFT code, r²SCAN single point with band energies, 3 runs (8 atoms): from 9 s (147 k-points, bands at 3 k-points) to 21 s (147 k-points, bands at 70 k-points) on 4 vCPUs (AMD EPYC), summing to 39 s.", "Our DFT code, HSE06 single point with band energies (8 atoms, 75 k-points, bands at 2 k-points): 49 s on 16 vCPUs (AMD EPYC).", "Our DFT code, r²SCAN DFPT Γ-point phonons, permittivity and Born charges with their ground state (8 atoms, 147 k-points, further k-points of its own for the field's response): 54 s on 16 vCPUs (AMD EPYC).", "pydefect, finite-size charge corrections, 21 runs: 1 to 3 s each on 4 vCPUs, summing to 49 s.", "Its runs, timed or not, include those on the perfect crystal, and the semilocal search for the defect's structures."]}}